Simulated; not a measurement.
{"formula": "Sr2Pt3CuAl4", "space_group": "P-4m2", "property": "electric field gradients and quadrupole couplings", "method": {"name": "r²SCAN", "program": "dft", "known_error": "These runs use's own PAW data, which differ from the ground state's."}, "notes": ["The gradients are for atoms at rest. Vzz is the tensor's principal value of largest size. A coupling is the size of eQVzz/h, for the isotope's tabulated quadrupole moment Q (Stone, IAEA, INDC(NDS)-0833, 2021). A site's number counts its element's sites in the structure's order.", "Spin–orbit coupling is left out, which can move the gradients at and beside Pt. In our tests it moved some heavy elements' by next to nothing, and Bi's in Bi₂Se₃ by over half."], "values": {"sites": {"Sr": {"Vzz_1e21_V_per_m2": 2.59, "asymmetry": 0.33, "isotope": "87Sr", "quadrupole_coupling_size_MHz": 19.1, "highest_NQR_line_MHz": 3.16}, "Pt1": {"Vzz_1e21_V_per_m2": 20.2, "asymmetry": 0.0, "Vzz_axis": "along c"}, "Pt2": {"Vzz_1e21_V_per_m2": -6.19, "asymmetry": 0.01, "Vzz_axis": "along c (towards a neighbouring Al)"}, "Cu": {"Vzz_1e21_V_per_m2": 3.9, "asymmetry": 0.0, "isotope": "63Cu", "quadrupole_coupling_size_MHz": 20.8, "highest_NQR_line_MHz": 10.4}, "Al1": {"Vzz_1e21_V_per_m2": null}, "Al2": {"Vzz_1e21_V_per_m2": null}, "Al3": {"Vzz_1e21_V_per_m2": 1.24, "asymmetry": 0.17, "isotope": "27Al", "quadrupole_coupling_size_MHz": 4.38, "highest_NQR_line_MHz": 1.31}}}, "structure": {"cell": {"a": 4.385, "c": 10.192}, "sites": [["Sr", "2g", 0, 0.5, 0.2436], ["Pt", "1a", 0, 0, 0], ["Pt", "2g", 0, 0.5, 0.6301], ["Cu", "1b", 0.5, 0.5, 0], ["Al", "1c", 0.5, 0.5, 0.5], ["Al", "1d", 0, 0, 0.5], ["Al", "2g", 0, 0.5, 0.8818]], "relaxed_in": "r²SCAN", "starting_structure": "a calculated one from the Alexandria database"}, "ground_state": {"method": "r²SCAN", "program": "dft", "energy_above_hull_meV_per_atom": 19, "magnetic_order": "none"}, "notes_on_the_results": {"notes": ["In 10²¹ V/m², Vzz comes out as +0.1 (asymmetry 0.00) at Al1 and −0.08 (asymmetry 0.00) at Al2. That isn't given as a value, since it changes much with the k-points.", "By Löwdin's projections in the DFT code, Pt1's d orbitals hold 9.11 electrons, and dxy + dx²−y² − (dxz + dyz)/2 − dz² is −0.07, with z along the axis of Vzz; Pt2's d orbitals hold 9.08 electrons, and dxy + dx²−y² − (dxz + dyz)/2 − dz² is +0.02, with z along the axis of Vzz. These counts move charge from anions to cations, so they compare only between sites with like neighbours, and to about 0.03 electron. A positive imbalance makes Vzz more positive, but uneven p orbitals, which aren't counted, often outweigh it.", "The gradient at Pt1 and Pt2 is what is left of large parts that cancel.", "At Sr, Cu and Al3, a coarser mesh of k-points may change the gradient by up to a quarter, or by 0.04 × 10²¹ V/m² where it is small.", "We haven't compared a gradient at Pt1 and Pt2 with measurement, so the known error doesn't cover it."]}, "run_times": {"this_property": ["r²SCAN single point with electric field gradients (10 atoms, 2,028 k-points): 2.2 min on 4 vCPUs (Intel Xeon).", "r²SCAN single point with electric field gradients on a coarser k-mesh as a check (10 atoms, 968 k-points): 37 s on 4 vCPUs (Intel Xeon).", "r²SCAN single point (10 atoms, 432 k-points): 23 s on 4 vCPUs (AMD EPYC).", "Together these used 13 vCPU-minutes."]}}